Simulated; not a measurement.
{"formula": "InGa2Cl7", "space_group": "Pna2_1", "property": "refractive index and optical absorption", "method": {"name": "r²SCAN+rVV10 by independent particles, moved to HSE06's gap, without excitons, local fields, phonons or spin–orbit coupling", "program": "dft", "known_error": "In our tests on 54 crystals with direct gaps over 1.2 eV, it missed the refractive index measured below the gap by 3% on average, while Abbe numbers were about a quarter too high, and absorption near the edge was often only half the measured."}, "notes": ["The onsets rest on HSE06's gap, which is too narrow in such halides, and leave out excitons, which lower a real edge and so take back part of that error. In our tests on five, that gap lay from 1.5 eV under the measured edge of absorption to 0.3 above it.", "The remaining notes are on the crystal's structure and ground state.", "The gap of a halide in r²SCAN+rVV10 is typically 25 to 35% too narrow, by our tests."], "values": {"refractive_index_at_long_wavelengths": 1.84, "electronic_permittivity": 3.37, "refractive_index_at_589_nm": 1.88, "refractive_index_at_589_nm_by_polarisation": {"along a": 1.89, "along b": 1.88, "along c": 1.87}, "birefringence_at_long_wavelengths": 0.011, "birefringence_at_589_nm": 0.012, "abbe_number": 28, "onset_of_direct_absorption_at_1_per_μm_eV": 4.85, "onset_above_band_gap_eV": 0.26, "onset_of_direct_absorption_at_10_per_μm_eV": 5.01, "direct_absorption_at_589_nm_per_μm": 0, "efficiency_of_an_ideal_solar_cell_0.5_μm_thick_by_direct_absorption_percent": 0.0}, "structure": {"cell": {"a": 11.675, "b": 8.744, "c": 10.622}, "sites": [["In", "4a", 0.1127, 0.1311, 0], ["Ga", "4a", 0.1108, 0.621, 0.1334], ["Ga", "4a", 0.1769, 0.0725, 0.3758], ["Cl", "4a", 0.0036, 0.8083, 0.1933], ["Cl", "4a", 0.0151, 0.171, 0.3217], ["Cl", "4a", 0.0242, 0.4652, 0.0072], ["Cl", "4a", 0.1616, 0.8674, 0.4906], ["Cl", "4a", 0.2089, 0.5114, 0.2787], ["Cl", "4a", 0.2044, 0.5497, 0.7221], ["Cl", "4a", 0.2441, 0.7492, 0.0107]], "relaxed_in": "r²SCAN+rVV10", "starting_structure": "a calculated one from the Materials Project"}, "ground_state": {"method": "r²SCAN+rVV10", "program": "dft", "energy_above_hull_meV_per_atom": 0, "magnetic_order": "none"}, "notes_on_the_results": {"notes": ["Every transition is moved up by 0.70 eV, which makes the least direct gap 4.61 eV, as in HSE06. That is also its band gap, to within 0.02 eV.", "The transition across r²SCAN+rVV10's least direct gap, at Γ, is weak: its Kane energy 2|p|²/m is 0.01 eV, as a mean over polarisations (0.00 along a, 0.04 along b and 0.00 along c). The first transition at that point whose mean Kane energy is 1 eV or more lies 0.35 eV higher.", "The polarisations' onsets lie close together: their spread, from where one reaches 1 per μm to where all do, is 0.05 eV.", "Up to 12 eV, the mean ε₂, smoothed by 0.1 eV, has 5 peaks, of which the lowest in energy and the most prominent are 2.5 at 5.2 eV, 3.7 at 6.5 eV, 3.3 at 8.1 eV and 4.5 at 9.1 eV."]}, "run_times": {"this_property": ["HSE06 single point with band energies (40 atoms, 4 k-points, bands at 5 k-points): 37 s on 32 vCPUs (AMD EPYC).", "r²SCAN+rVV10 single point with independent-particle optics (40 atoms, 16 k-points, 369 bands, k·p interpolation between the k-points): 81 s on 16 vCPUs (AMD EPYC).", "r²SCAN+rVV10 single point with independent-particle optics (40 atoms, 16 k-points, 1 k-point for the optics, 95 empty bands): 52 s on 16 vCPUs (AMD EPYC).", "Together these used 55 vCPU-minutes."]}}